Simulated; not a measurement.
{"series": "CHOH* → CH* + OH* on Ir(111)", "what_changes": "the layer that covers the face", "about": "These values are gathered from the members' own records, and the series may have further members that aren't given here. A pair of members is compared in the methods that have both. The methods disagree on it if two put it in opposite orders, each by more than any stated margin, and it's otherwise too close to tell if one is within that margin. Signs are counted likewise. A percentage is null where the mean size is within the margin. Agreement between methods doesn't show that they're right.", "quantities": [{"quantity": "the top above the reactants, in eV", "methods_and_checks": ["Plane-wave PAW DFT. rev-vdW-DF2 made the structures and vibrations, from starts that learned potentials proposed, and r²SCAN+rVV10, optB88-vdW and RPBE are single points on those structures. optB88-vdW is close kin to rev-vdW-DF2, so their agreement shows little. RPBE has no dispersion, so it binds large fragments too weakly, to the slab and to each other. A star marks what is adsorbed. Energies are electronic, with no zero-point energy unless they say so. PET-MAD ran with D3 dispersion. A covered cell keeps its whole layer, and no barrier to getting through that is counted. Against 15 barriers of small molecules on Ru, Rh, Ir and NiAl, derived from measurements (three are those of functionals that match molecular beams, one of them RPBE), the mean absolute error was 0.41 eV (46% of the mean size) in rev-vdW-DF2, 0.50 (55%) in r²SCAN+rVV10, 0.35 (39%) in optB88-vdW and 0.16 (18%) in RPBE. On average rev-vdW-DF2 put the 7 from the gas 0.56 eV (77%) too low, the 5 splittings on the surface 0.29 eV (31%) too low and the 3 recombinations 0.28 eV (22%) too high. In rev-vdW-DF2, 29 differences between them of over 0.2 eV (0.87 on average) were 58% off, and 86% had the right sign. So rev-vdW-DF2 missed our pass mark (0.2 eV and 25%, with differences under 50% off and 85% right in sign). RPBE met it. Trends between faces are barely tested. No measured case had a halogen, a precursor or a large ligand, or was on Mo or a silicide. That check is of clean faces. Among spectators only two values were checked, water's binding among O on Ru and CO's barrier to burning among O on Rh (with 0.44 of a layer, against the measured 0.5), and the mean absolute error was 0.18 eV (20% of the mean size) in rev-vdW-DF2, 0.33 (37%) in r²SCAN+rVV10, 0.18 (21%) in optB88-vdW and 0.27 (30%) in RPBE. These are too few for a pass."], "members": [{"member": "none", "rev-vdW-DF2": 0.59, "r²SCAN+rVV10": 0.56, "optB88-vdW": 0.62, "RPBE": 0.78}, {"member": "CH3C*, 6 in the cell, or 5.8 a nm²", "rev-vdW-DF2": 0.64, "r²SCAN+rVV10": 0.57, "optB88-vdW": 0.66, "RPBE": 0.75}, {"member": "CH*, 8 in the cell, or 7.8 a nm²", "rev-vdW-DF2": 0.73, "r²SCAN+rVV10": 0.68, "optB88-vdW": 0.77, "RPBE": 0.94}], "agreement": {"margin": 0.05, "all methods but RPBE": {"on_each_member's_sign": {"agree": 3, "disagree": 0}, "on_each_pair's_order": {"agree": 2, "disagree": 0, "too_close_to_tell": 1}}, "all methods": {"on_each_member's_sign": {"agree": 3, "disagree": 0}, "on_each_pair's_order": {"agree": 2, "disagree": 0, "too_close_to_tell": 1}}, "r²SCAN+rVV10 against rev-vdW-DF2": {"on_each_member's_sign": {"agree": 3, "disagree": 0}, "on_each_pair's_order": {"agree": 2, "disagree": 0, "too_close_to_tell": 1}, "mean_difference": -0.05, "mean_absolute_difference_as_percent_of_the_mean_size": 7.7, "mean_absolute_difference_in_changes_between_members_as_percent_of_their_mean_size": 28.6}, "optB88-vdW against rev-vdW-DF2": {"on_each_member's_sign": {"agree": 3, "disagree": 0}, "on_each_pair's_order": {"agree": 2, "disagree": 0, "too_close_to_tell": 1}, "mean_difference": 0.03, "mean_absolute_difference_as_percent_of_the_mean_size": 4.6, "mean_absolute_difference_in_changes_between_members_as_percent_of_their_mean_size": 14.3}, "RPBE against rev-vdW-DF2": {"on_each_member's_sign": {"agree": 3, "disagree": 0}, "on_each_pair's_order": {"agree": 2, "disagree": 0, "too_close_to_tell": 1}, "mean_difference": 0.17, "mean_absolute_difference_as_percent_of_the_mean_size": 26.0, "mean_absolute_difference_in_changes_between_members_as_percent_of_their_mean_size": 71.4}}}]}